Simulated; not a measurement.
{"guest": "N", "face": "Ir(211)", "about": "N on the face and between the atoms under it. That bears on whether it gathers at the face of a growing film of Ir, or is buried in it. The face was cut from the crystal with a = 3.86 Å. It has (111) terraces three atoms wide, between (100) steps.", "coverage": "7 N atoms in the cell, or 9.6 on each nm². One goes under the face while the others stay on their sites.", "method": "Plane-wave PAW DFT in VASP 6.6.1, with its usual datasets at 450 eV. rev-vdW-DF2 made the structures, from the proposals of the learned potential PET-MAD. RPBE, BEEF-vdW and r²SCAN+rVV10 are single points on those, with all lengths scaled to each one's own lattice. The face is an ideal one, in a small cell with no other defect, and energies are electronic unless they say otherwise. The slab is Ir56, 10.1 Å thick with its lowest 16 atoms held, in a cell of 0.73 nm² by 23.7 Å. Its k-mesh is 3×3 for structures and 4×4 shifted for energies, which are extrapolated from a Gaussian smearing of 0.2 eV, and have a dipole correction. The slab's runs have no spin, and each state was tested for a magnet from one start in rev-vdW-DF2. Against rev-vdW-DF2's, lengths are +0.7% in RPBE, +0.6% in BEEF-vdW, -0.4% in r²SCAN+rVV10. A depth is measured from the surface that a ball of radius 4 Å traces as it rolls over the film's nuclei. An atom is on the face where that is negative, shallow down to 2.15 Å, and deep from there to 4.3 Å.", "search": "PET-MAD relaxed 64 layers on the lone atom's sites, and DFT 3 of them. The layer is the lowest whose atoms all stay apart and on the face. The atom that goes under is PET-MAD's most weakly bound, among those whose removal moves no other by over 0.9 Å, if there are any. PET-MAD relaxed 480 starts of that atom, on the face and under it, and found 120 minima that leave the other atoms on their sites. DFT relaxed the lowest few of each zone, and also started in up to three shallow holes where PET-MAD has no minimum. A zone's state is the lowest that ended there. Any structure in which whole planes of the film had slid was set aside, even if lower, since these values are for the unfaulted film. PET-MAD then tried 96 bands between near minima, and 48 pushes of the atom. A top is the highest saddle that DFT converged on the lowest route that was found between two states, and was followed down on both sides. A route may begin at any site on the face whose depth is less than −0.8 Å, since moves along the face are taken to be easier. A lower state or route may exist, and a hop this near the face needn't have the bulk's barrier. Last, as a test, each buried state with a film atom over 0.6 Å off its clean site was shaken at random, by about 0.08 Å an atom, and relaxed again. One such shake can miss an unstable state.", "known_errors": ["Our check against measurements, mostly quoted ones, had only lone atoms in pure metals, with no halogen and only two on a lattice site. It added the interstitials' zero-point energies. For the deepest H's energy against the enthalpy of solution in the bulk, in 14 cases (H), rev-vdW-DF2 was off by a mean 0.11 eV (24% of their mean size), and by 21% in the changes between them, which met our mark. The first figure is 42% in RPBE, 52% in BEEF-vdW and 23% in r²SCAN+rVV10. For the face's state against the deepest, beside the enthalpy of segregation, in 15 cases (C, S, Si and H), rev-vdW-DF2 was off by a mean 0.29 eV (23% of their mean size), and by 56% in the changes between them, which missed our mark. The first figure is 25% in RPBE, 25% in BEEF-vdW and 30% in r²SCAN+rVV10. Those on a lattice site were off by 0.70 eV (50%) and 0.75 eV (79%), against measurements that we had marked beforehand as weak.", "For the barriers against measured ones, most of which are of diffusion in the bulk and were set beside the inner hop's, in 15 cases (C, H, N and O), rev-vdW-DF2 was off by a mean 0.24 eV (18% of their mean size), and by 34% in the changes between them, which missed our mark. The first figure is 17% in RPBE, 19% in BEEF-vdW and 19% in r²SCAN+rVV10.", "In random samples, the differences between a case's states and tops moved by a mean 0.01 eV (1% of their mean size) and at most 0.10 eV, in 174 cases, with two more k-points each way in rev-vdW-DF2. Lone atoms' formation energies then moved by a mean 0.01 eV (1% of their mean size) and at most 0.14 eV, in 171 cases. The Bader charges' grid wasn't tested.", "Our DFT code, a second code with its own datasets, differed on the energies between states and tops by a mean 0.02 eV (1% of their mean size) and at most 0.14 eV, in 122 cases, and in r²SCAN+rVV10 by a mean 0.02 eV (1% of their mean size) and at most 0.15 eV, in 122 cases. It didn't repeat the formation energies.", "On lattice sites, a larger slab moved those differences in rev-vdW-DF2 by a mean 0.11 eV (13% of their mean size) and at most 0.53 eV, in 18 cases, and the formation energies by a mean 0.09 eV (5% of their mean size) and at most 0.59 eV, in 20 cases.", "Between the atoms, a larger slab moved those differences in rev-vdW-DF2 by a mean 0.08 eV (4% of their mean size) and at most 0.37 eV, in 9 cases, and the formation energies by a mean 0.05 eV (4% of their mean size) and at most 0.20 eV, in 9 cases.", "With three times the starts, on the same potential, 1 of 119 states and 1 of 15 tops were new or over 0.05 eV lower."], "states": {"on the face": {"mean_formation_energy_eV": {"from": "NH3 less 3/2 H2, in the gas", "rev-vdW-DF2": 1.03, "RPBE": 1.37, "BEEF-vdW": 1.17, "r²SCAN+rVV10": 1.18, "range": "0.34 eV, 29% of their mean size", "signs": "agree"}, "in_rev-vdW-DF2": {"depth_Å": -1.3, "height_over_the_clean_face's_outermost_atoms_Å": 0.23, "nearest_neighbours_Å": {"Ir": [1.96, 1.97, 2.02]}, "nearest_other_guest_Å": 2.75, "bader_charge_e": -0.62, "largest_move_of_a_film_atom_Å": 0.47, "strain_energy_of_the_film_without_its_guests_on_the_structures_mesh_eV": 1.97, "wavenumbers_cm-1": "452 523 570", "it_and_its_neighbours_Å": "N 0.00 0.00 0.23; Ir 1.74 0.34 -0.61; Ir -0.86 0.68 -1.42; Ir 0.05 -1.84 -0.59; N -1.18 2.58 1.42; N -4.21 1.70 1.00; N 2.40 -3.62 1.42; N 3.43 4.20 0.23; N 2.65 -0.47 1.00; N -1.71 -2.15 0.28"}}, "shallow": {"energy_over_that_on_the_face_eV": {"rev-vdW-DF2": 1.13, "RPBE": 1.1, "BEEF-vdW": 1.07, "r²SCAN+rVV10": 1.08, "range": "0.06 eV, 5% of their mean size", "signs": "agree"}, "in_rev-vdW-DF2": {"depth_Å": 1.07, "height_over_the_clean_face's_outermost_atoms_Å": -1.05, "nearest_neighbours_Å": {"Ir": [1.94, 1.95, 1.97, 1.97]}, "nearest_other_guest_Å": 2.81, "bader_charge_e": -0.79, "largest_move_of_a_film_atom_Å": 1.38, "strain_energy_of_the_film_without_its_guests_on_the_structures_mesh_eV": 4.29, "wavenumbers_cm-1": "577 635 727", "it_and_its_neighbours_Å": "N 0.00 0.00 -1.05; Ir 1.48 -1.20 -1.39; Ir -1.39 -0.77 -2.18; Ir 0.49 1.53 -2.19; Ir 0.14 -0.52 0.85; N -0.88 -1.78 1.72; N -3.81 -2.16 1.06; N 1.06 1.00 1.35; N 3.87 0.40 0.27; N 1.26 4.20 0.97; N -2.87 2.51 0.27"}}, "deep": {"energy_over_that_on_the_face_eV": {"rev-vdW-DF2": 1.52, "RPBE": 1.45, "BEEF-vdW": 1.44, "r²SCAN+rVV10": 1.45, "range": "0.08 eV, 5% of their mean size", "signs": "agree"}, "in_rev-vdW-DF2": {"depth_Å": 2.55, "height_over_the_clean_face's_outermost_atoms_Å": -2.93, "nearest_neighbours_Å": {"Ir": [1.93, 1.93, 1.93, 1.94]}, "nearest_other_guest_Å": 4.35, "bader_charge_e": -0.81, "largest_move_of_a_film_atom_Å": 1.06, "strain_energy_of_the_film_without_its_guests_on_the_structures_mesh_eV": 4.46, "wavenumbers_cm-1": "675 688 725", "it_and_its_neighbours_Å": "N 0.00 0.00 -2.93; Ir 1.40 0.79 -1.87; Ir -1.54 1.17 -2.96; Ir 0.42 -0.42 -4.77; Ir -0.54 -1.66 -2.09; N 1.83 -0.41 1.51; N -1.35 -0.85 1.11; N 3.49 2.36 1.46; N -2.33 1.74 0.33; N -3.27 -2.93 0.97; N -0.40 3.86 0.35"}}}, "barriers": {"rates": "By transition-state theory for one atom, at kT/h over the highest in free energy of the top and the two states, with no tunnelling or count of equivalent paths. Only that atom vibrates, harmonically and as in rev-vdW-DF2, with modes under 50 cm⁻¹ raised to that. At a top it has the two modes across its own motion.", "°C": [200, 300, 400], "from the face to the shallow state": {"route": "PET-MAD's route has 4 saddles, of which DFT tried the highest 4. DFT tried the tops of 2 routes.", "inward": {"barrier_eV": {"rev-vdW-DF2": 1.57, "RPBE": 1.6, "BEEF-vdW": 1.52, "r²SCAN+rVV10": 1.6, "range": "0.08 eV, 5% of their mean size"}, "rev-vdW-DF2_zero_point_change_to_the_top_eV": -0.02, "rev-vdW-DF2_prefactor_at_300_°C_per_s": "7.2e+12", "log10_rate_constant_per_s": {"rev-vdW-DF2": [-3.7, -0.8, 1.3], "RPBE": [-4.1, -1.1, 1.0], "BEEF-vdW": [-3.2, -0.3, 1.6], "r²SCAN+rVV10": [-4.0, -1.0, 1.1], "range": [0.9, 0.8, 0.6]}}, "outward": {"barrier_eV": {"rev-vdW-DF2": 0.44, "RPBE": 0.5, "BEEF-vdW": 0.44, "r²SCAN+rVV10": 0.51, "range": "0.07 eV, 15% of their mean size"}, "rev-vdW-DF2_zero_point_change_to_the_top_eV": -0.04, "rev-vdW-DF2_prefactor_at_300_°C_per_s": "9.7e+12", "log10_rate_constant_per_s": {"rev-vdW-DF2": [8.7, 9.5, 10.1], "RPBE": [8.0, 8.9, 9.6], "BEEF-vdW": [8.7, 9.5, 10.0], "r²SCAN+rVV10": [7.9, 8.9, 9.5], "range": [0.8, 0.6, 0.6]}}, "top_in_rev-vdW-DF2": {"depth_Å": 0.63, "height_over_the_clean_face's_outermost_atoms_Å": -0.82, "nearest_neighbours_Å": {"Ir": [1.96, 1.97, 2.01, 2.31]}, "nearest_other_guest_Å": 2.73, "bader_charge_e": -0.77, "largest_move_of_a_film_atom_Å": 1.42, "strain_energy_of_the_film_without_its_guests_on_the_structures_mesh_eV": 4.28, "wavenumbers_cm-1": "563 701", "it_and_its_neighbours_Å": "N 0.00 0.00 -0.82; Ir -0.90 -1.03 -2.22; Ir 0.58 -0.79 0.88; Ir 0.91 1.20 -2.16; Ir 1.76 -1.36 -1.43; N -0.34 -2.17 1.71; N -3.40 -2.39 1.02; N 1.47 0.77 1.34; N -4.31 0.15 0.25; N 1.66 3.98 0.95; N -2.44 2.25 0.25"}, "minima_on_its_two_sides_in_rev-vdW-DF2": {"outer": {"is": "shallow", "depth_Å": 0.26, "eV_against_the_top_on_the_structures_mesh": -0.39}, "inner": {"is": "shallow", "depth_Å": 1.07, "eV_against_the_top_on_the_structures_mesh": -0.42}}}, "from the shallow state to the deep state": {"route": "PET-MAD's route has 6 saddles, of which DFT tried the highest 2. DFT tried the tops of 2 routes.", "inward": {"barrier_eV": {"rev-vdW-DF2": 1.84, "RPBE": 1.67, "BEEF-vdW": 1.7, "r²SCAN+rVV10": 1.81, "range": "0.17 eV, 10% of their mean size"}, "rev-vdW-DF2_zero_point_change_to_the_top_eV": -0.04, "rev-vdW-DF2_prefactor_at_300_°C_per_s": "9.6e+12", "log10_rate_constant_per_s": {"rev-vdW-DF2": [-6.3, -2.9, -0.5], "RPBE": [-4.4, -1.3, 0.8], "BEEF-vdW": [-4.8, -1.6, 0.6], "r²SCAN+rVV10": [-5.9, -2.6, -0.2], "range": [1.9, 1.6, 1.3]}}, "outward": {"barrier_eV": {"rev-vdW-DF2": 1.45, "RPBE": 1.32, "BEEF-vdW": 1.34, "r²SCAN+rVV10": 1.44, "range": "0.13 eV, 9% of their mean size"}, "rev-vdW-DF2_zero_point_change_to_the_top_eV": -0.05, "rev-vdW-DF2_prefactor_at_300_°C_per_s": "1.1e+13", "log10_rate_constant_per_s": {"rev-vdW-DF2": [-2.0, 0.7, 2.5], "RPBE": [-0.6, 1.8, 3.5], "BEEF-vdW": [-0.8, 1.7, 3.4], "r²SCAN+rVV10": [-1.8, 0.8, 2.7], "range": [1.4, 1.1, 1.0]}}, "top_in_rev-vdW-DF2": {"depth_Å": 1.97, "height_over_the_clean_face's_outermost_atoms_Å": -1.96, "nearest_neighbours_Å": {"Ir": [1.85, 1.95, 1.95]}, "nearest_other_guest_Å": 3.59, "bader_charge_e": -0.72, "largest_move_of_a_film_atom_Å": 1.67, "strain_energy_of_the_film_without_its_guests_on_the_structures_mesh_eV": 6.68, "wavenumbers_cm-1": "543 775", "it_and_its_neighbours_Å": "N 0.00 0.00 -1.96; Ir 0.32 1.59 -1.06; Ir -1.58 -1.09 -2.32; Ir 1.17 -1.48 -1.45; N 1.11 -0.37 1.97; N -2.09 -0.39 0.93; N 2.57 2.67 1.33; N -3.46 2.11 0.34; N -4.16 -2.55 0.92; N 0.27 -3.97 0.33"}, "minima_on_its_two_sides_in_rev-vdW-DF2": {"outer": {"is": "shallow", "depth_Å": 0.72, "eV_against_the_top_on_the_structures_mesh": -1.8}, "inner": {"is": "deep", "depth_Å": 2.18, "eV_against_the_top_on_the_structures_mesh": -0.38}}}}, "doubts": ["Some of these results are doubtful; see the notes after them."], "notes_on_the_results": {"doubts": ["The state on the face isn't the lowest that was found. A structure with two guests bonded lies 1.83 eV lower, in rev-vdW-DF2 on the structures' mesh, and such structures weren't sought for themselves."]}, "run_times": ["rev-vdW-DF2 single points on a crystal at several volumes in VASP (1 atoms): 359 s on 16 vCPUs (AMD EPYC).", "RPBE single points on a crystal at several volumes in VASP (1 atoms): 35 s on 16 vCPUs (AMD EPYC).", "BEEF-vdW single points on a crystal at several volumes in VASP (1 atoms): 226 s on 16 vCPUs (Intel Xeon).", "r²SCAN+rVV10 single points on a crystal at several volumes in VASP (1 atoms): 80 s on 16 vCPUs (AMD EPYC).", "a search with the learned potential PET-MAD, 9 runs (56 to 63 atoms): 17 to 6,317 s each on 16 vCPUs (AMD EPYC, Intel Xeon).", "rev-vdW-DF2 relaxation of a slab in VASP, with the learned potential PET-MAD choosing the steps, 22 runs (56 to 63 atoms): 643 to 5,215 s each on 16 vCPUs (AMD EPYC, Intel Xeon).", "rev-vdW-DF2 single point on a slab in VASP, with Bader's charges by critic2, 10 runs (56 to 63 atoms): 455 to 912 s each on 16 vCPUs (AMD EPYC, Intel Xeon).", "RPBE, BEEF-vdW and r²SCAN+rVV10 single points on a slab in VASP, 6 runs (56 to 63 atoms): 2,697 to 4,093 s each on 16 vCPUs (AMD EPYC).", "rev-vdW-DF2 test for spin in VASP (56 atoms): 1,859 s on 16 vCPUs (AMD EPYC).", "rev-vdW-DF2 test for spin, force constants of a guest, and single point without it in VASP, 6 runs (63 atoms): 2,981 to 4,939 s each on 16 vCPUs (AMD EPYC, Intel Xeon).", "rev-vdW-DF2 search for a saddle in VASP, with the learned potential PET-MAD choosing the steps, 8 runs (63 atoms): 2,284 to 3,830 s each on 16 vCPUs (AMD EPYC, Intel Xeon).", "rev-vdW-DF2 relaxations from a saddle's two sides in VASP, with the learned potential PET-MAD choosing the steps, 2 runs (63 atoms): 2,459 to 7,142 s each on 16 vCPUs (AMD EPYC, Intel Xeon).", "rev-vdW-DF2 band between two minima in VASP, with the learned potential PET-MAD choosing the steps (63 atoms): 7,892 s on 32 vCPUs (AMD EPYC).", "rev-vdW-DF2 relaxation of a molecule, and its single points in four functionals, in VASP, 2 runs (2 to 4 atoms): 132 to 197 s each on 16 vCPUs (AMD EPYC, Intel Xeon)."]}